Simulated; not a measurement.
{"formula": "CaFeSi2O6", "space_group": "P-1", "property": "orbital make-up of the electronic states", "method": {"name": "r²SCAN+U (U = 2.5 eV on Fe), with Löwdin's projections of the states", "program": "our DFT code", "known_error": "In our tests on eleven compounds of Cr to Ni, VASP's U, which acts on other orbitals than our DFT code's, gave the d states 1 to 9 points more of the valence edge, in one made the lowest empty state another band's, and moved the d states' centre up by up to 0.4 eV and the anion's p down by up to 0.6 in the five where those were compared, while another choice of orbitals often changes a share by 10 to 60% of itself."}, "notes": ["Our DFT code projects the states on free atoms' orbitals, made orthogonal by Löwdin's method, and our own script averages over energy, so counts and shares are approximate.", "A shell's centre is the mean energy of the middle 80% of its filled states, over all its element's atoms, and its marks are the means around their 10% and 90% points. Its count includes its share of the bonds, so a formally empty shell has one too.", "What a shell has below the lowest energy that is counted, as in the 2s bands of N, O and F, is left out, so its count can be short.", "Energies are from the valence-band top, and states are counted down to −12 eV. A shell may have gaps between its marks, so its centre is a mean and needn't be a level. Weight in a distant band can pull a mark far out, and the centre too.", "The U lowers the filled states of the shell that it acts on and raises the empty ones, so these figures depend on its size.", "The shares of the highest filled and the lowest empty state are means over any states that are degenerate with them. Those within 0.3 eV can differ, since a flatter band nearby can outweigh that state.", "The rest of the states lies in shells that aren't named, such as most elements' outer s, or in no orbital, as between the atoms. At the lowest empty state it is so large that the named shells are a poor description. Most metals' empty p shells aren't projected on, so their neighbours' counts and shares take in part of that weight.", "The empty d shell of Ca is projected on for the shares, and not for the counts.", "The d shell of Ca is wide enough to take in part of the neighbours' states, so its weight in the filled states can be too high.", "The remaining notes are on the crystal's structure and ground state.", "In our tests on oxides, the gap in r²SCAN with a U missed measured ones by 0.5 eV on average, and was about as often too wide as too narrow.", "r²SCAN+U can choose the wrong magnetic order, or give one to a crystal that really has none."], "caution": "The crystal's structure or ground state is in some doubt; see the notes after the results.", "structure": {"cell": {"a": 7.102, "b": 7.669, "c": 7.722, "alpha": 78.8, "beta": 63.49, "gamma": 75.67}, "sites": [["Ca", "1a", 0, 0, 0], ["Ca", "2i", 0.0664, 0.306, 0.2536], ["Fe", "1d", 0.5, 0, 0], ["Fe", "2i", 0.4425, 0.7116, 0.755], ["Si", "2i", 0.1964, 0.6765, 0.2351], ["Si", "2i", 0.2532, 0.3287, 0.7737], ["Si", "2i", 0.3094, 0.8939, 0.4541], ["O", "2i", 0.047, 0.3252, 0.7317], ["O", "2i", 0.1606, 0.7775, 0.4207], ["O", "2i", 0.2011, 0.9055, 0.6859], ["O", "2i", 0.2343, 0.5323, 0.8047], ["O", "2i", 0.2411, 0.1849, 0.961], ["O", "2i", 0.3045, 0.4687, 0.2479], ["O", "2i", 0.3051, 0.8038, 0.0389], ["O", "2i", 0.342, 0.0716, 0.3028], ["O", "2i", 0.4636, 0.2507, 0.583]], "relaxed_in": "r²SCAN+U (U = 2.5 eV on Fe)", "starting_structure": "a calculated one from the Open Quantum Materials Database"}, "values": {"filled_shells": {"Fe 3d": {"electrons_per_atom": 6.2, "centre_eV": -3.35, "lower_mark_eV": -6.1, "upper_mark_eV": -0.4}, "Si 3p": {"electrons_per_atom": 0.9, "centre_eV": -6.43, "lower_mark_eV": -9.1, "upper_mark_eV": -3.7}, "O 2p": {"electrons_per_atom": 5.2, "centre_eV": -4.69, "lower_mark_eV": -7.9, "upper_mark_eV": -2.6}}, "shares_within_0.3_eV_of_the_valence_band_top_percent": {"Fe 3d": 92, "O 2p": 7, "the rest": 1}, "shares_within_0.3_eV_of_the_conduction_band_bottom_percent": {"Fe 3d": 87, "O 2p": 4, "Ca 3d": 1, "Si 3p": 1, "the rest": 7}, "shares_of_the_highest_filled_state_percent": {"Fe 3d": 92, "O 2p": 7, "the rest": 1}, "shares_of_the_lowest_empty_state_percent": {"Ca 3d": 2, "Si 3p": 1, "O 2p": 1, "the rest": 96}, "other_spins_edge_below_the_valence_band_top_eV": 1.27, "other_spins_edge_above_the_conduction_band_bottom_eV": 0.12, "top_and_bottom_have_opposite_spins": true}, "ground_state": {"method": "r²SCAN+U", "program": "our DFT code", "energy_above_hull_meV_per_atom": 8, "magnetic_order": "ferromagnetic", "kind_of_order_is_decided_in_this_method": false}, "notes_on_the_results": {"notes": ["The remaining notes are on the crystal's structure and ground state.", "The crystal lies 8 meV per atom above another structure of this formula, a measured one (COD 9010072) in space group C2/c.", "The magnetic order is undecided, since the lowest states are too close to rank with confidence.", "The gap depends on the order: in r²SCAN+U and on the same k-points, another state, with opposed spins and no net moment, has a gap that is 0.08 eV wider.", "The electrons with a U may settle in several states, and this is the lowest that a search found in this cell."]}, "run_times": {"this_property": ["Our DFT code, r²SCAN+U single point with density of states, 2 runs (30 atoms, 4×4×4 k-mesh, 576-point k-mesh for the density of states, spin-polarised): 3.5 to 3.6 min each on 16 vCPUs (AMD EPYC).", "Of these, the runs added for the analysis of the shells (methods run: r²SCAN+U) used 56 vCPU-minutes.", "Of these, the runs added for the analysis of the band edges (methods run: r²SCAN+U) used 57 vCPU-minutes.", "A calculation may also rest on runs that weren't added for it."]}}